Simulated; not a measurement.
{"formula": "Ca3Ag2F8", "space_group": "P2/m", "property": "large polarons", "method": {"name": "r²SCAN, by Fröhlich's model and Feynman's solution of it, from the band masses, the Born charges and the vibrations at Γ", "program": "dft", "known_error": "In our tests on six simple semiconductors and halides, the electrons' coupling lay within 20% of the value that follows from measurements in five (listed by Devreese, arXiv:cond-mat/0004497) and was half of it in CuCl (whose measured phonon we took from memory), and holes, edges of d or f bands and compounds of Pb, Bi or Po weren't tested."}, "notes": ["Masses are in electron masses, at the polar phonons' energy from each band edge, and α is the Fröhlich coupling. The model leaves out short-range forces, which can trap a carrier whatever its α.", "Here k is in the reciprocal vectors of the cell that is given.", "The remaining notes are on the crystal's structure and ground state.", "r²SCAN puts Cu's and Ag's filled d levels too high, so such a compound's gap is typically 1 to 2 eV too narrow, and can close."], "caution": "Some of these results are doubtful; see the notes after them.", "structure": {"cell": {"a": 6.743, "b": 3.617, "c": 11.989, "beta": 126.42}, "sites": [["Ag", "2m", 0.2427, 0, 0.6221], ["Ca", "1a", 0, 0, 0], ["Ca", "2n", 0.2108, 0.5, 0.3151], ["F", "2m", 0.0171, 0, 0.3229], ["F", "2m", 0.313, 0, 0.2316], ["F", "2n", 0.0833, 0.5, 0.9201], ["F", "2n", 0.3637, 0.5, 0.5464]], "relaxed_in": "r²SCAN", "starting_structure": "a calculated one from the Alexandria database"}, "values": {"electron_frohlich_coupling": 5.69, "electron_polaron_binding_meV": null, "electron_polaron_mass_m_e": null, "hole_frohlich_coupling": 21.2, "hole_polaron_binding_meV": null, "hole_polaron_mass_m_e": null, "mean_longitudinal_polar_phonon_meV": 41}, "ground_state": {"method": "r²SCAN", "program": "dft", "energy_above_hull_meV_per_atom": 106, "magnetic_order": "none"}, "notes_on_the_results": {"notes": ["ε∞ is 2.15 and ε₀ is 5.68, and 1/ε∞ − 1/ε₀, as a mean over directions, is 0.287. The longitudinal polar modes that screen most lie between 18 and 56 meV. One mean stands for them only roughly.", "Electrons, at Γ: the conductivity mass is 1.0, and α uses ⟨√m⟩² = 1.1. Summed over the polar modes, α is 5.69, and with a mean phonon of 41 meV the length √(ħ/2mω) is 9.3 Å. The polaron is bound by 259 meV, and its mass is 7.0. By direction and band, the masses run from about 0.77 to 2.4 or more, so one mass stands for them only roughly. The polaron's binding and mass count as no value, since so strongly coupled a carrier may well trap itself and hop, which a large polaron's model doesn't describe.", "Holes, at the zone-boundary point k = (0, 0.5, 0): the conductivity mass is 12, and α uses ⟨√m⟩² = 14. Summed over the polar modes, α is 21.17, and with a mean phonon of 41 meV the length √(ħ/2mω) is 2.6 Å. The polaron is bound by 2060 meV, and its mass is 95000. With the band's anisotropy, the coupling is taken to add to the polaron's mass as α = 25.74 would in a round band. By direction and band, the masses run from about 6.5 to 57 or more, so one mass stands for them only roughly. The polaron's binding and mass count as no value, since so strongly coupled a carrier may well trap itself and hop, which a large polaron's model doesn't describe.", "The remaining notes are on the crystal's structure and ground state.", "The crystal's relaxation moved far from the starting structure."]}, "run_times": {"this_property": ["r²SCAN DFPT Γ-point phonons, permittivity and Born charges with their ground state (13 atoms, 60 k-points, further k-points of its own for the field's response): 65 s on 16 vCPUs (Intel Xeon).", "r²SCAN single point with band energies, 2 runs (13 atoms, 40 k-points, bands at 105 k-points): 10 to 14 s each on 16 vCPUs (Intel Xeon).", "Together these used 24 vCPU-minutes."]}}